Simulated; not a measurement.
{"subject": "Diffusion of Si along the Σ3 (111)[1-10] symmetric tilt boundary of Ta (bcc)", "series": ["Solutes and the host's own atoms diffusing along the Σ3 (111)[1-10] symmetric tilt boundary of Ta (bcc), in which the moving element changes", "Diffusion of Si along grain boundaries of Ta (bcc), in which the boundary changes", "Diffusion of Si along the Σ3 (111)[1-10] symmetric tilt boundary of metals, in which the host changes"], "method": "Plane-wave PAW r²SCAN, at a cutoff of 330 eV, with no spin–orbit coupling, zero-point energy, tunnelling or entropy. The periodic cell has 118 sites and one defect, 9.3 Å from its images. Its size is fixed, as are the atoms at its second boundary, 14.3 Å away. The perfect crystal's cell has 128 sites, and meshes that are about as dense. A learned potential proposed the defect's forms and the hops between them, some of several atoms at once, within about 4.5 Å of the boundary. An optimiser of ours then relaxed on r²SCAN's forces the forms that might be lowest, and the forms and saddles of the lowest routes, aiming at 0.03 eV/Å, on 6 k-points and with a Gaussian smearing of 0.25 eV. Those runs had no spin. It passed by those of the host's hops that the potential, corrected by the case's DFT results, put about 0.3 eV or more under their route's top. Hops in which atoms pass from site to site in a ring round the cell were left out. Each relaxed hop was traced from end to end, in steps that move no atom by more than about 1 Å, so a short one may have no points but its ends and its top. No frequencies were calculated. Each energy is a single point on 30 k-points, with a search for lower electronic states, extrapolated from a smearing of 0.15 eV. There the program solves a few k-points and interpolates to the rest, and the search's trials take a coarser mesh. The other methods are such single points on r²SCAN's deciding structures, on 30 k-points, scaled to their own volume of Ta: PBEsol (300 eV, lengths × 0.9924) and RPBE (300 eV, lengths × 1.0104). Lengths, charges and moments are r²SCAN's. A route is a chain of hops that carries Si on without end, at least partly along the named direction, and its migration barrier is its highest point over that defect's lowest form. A guest and its vacancy or extra atom travel together, within about half the cell's width, so routes on which they part are left out. Each activation energy counts from the lowest state in its own cell, so where the boundary binds the mover it can have a higher one than the crystal and still carry more. An activation energy adds the cost of forming that defect from the lowest state of Si in the same cell, with the host's atoms taken from or given to the perfect crystal.", "known_errors": "In random cases without a gap, a second search, twice as hard and on another potential, changed the easiest direction's value by 0.03 eV on average (2% of the mean value), and by over 0.1 eV in 4 of 32, and the other direction's by 0.02 eV on average (1% of the mean value), and by over 0.1 eV in 3 of 32. In tests, mostly of metals' grain boundaries, a new search in a cell of about twice the area changed the easiest direction's value by 0.15 eV on average (8% of the mean value), and by over 0.1 eV in 7 of 12, and the other direction's by 0.13 eV on average (6% of the mean value), and by over 0.1 eV in 3 of 11. One ordered boundary or interface at 0 K isn't a real one, which is more disordered and has many routes.", "lab_check": "This sort missed its lab check, of activation energies in metals. Differences between guests in one metal were off by 0.41 eV, or 148% of their measured size. Differences between metals' self-diffusion were off by 0.50 eV, or 54% of their measured size. Most guests' measurements are of the triple product, which includes segregation, and were compared with the route's top over the guest in the perfect crystal. The median of three of our higher-energy boundaries stood for a polycrystal. Each was taken in its easiest direction, though a real polycrystal needs the harder ones too.", "clean_boundary": {"method": "r²SCAN", "crystal": "bcc", "sigma": 3, "disorientation_deg": 60.0, "energy_J_m2": 1.348, "excess_volume_A": 0.2, "work_of_separation_J_m2": 4.56, "roomiest_hole_radius_A": 2.12, "roomiest_hole_radius_in_the_bulk_A": 1.85, "repeat_in_coincidence_cells": 4, "found_by": "A search of 24,973 trials on interatomic potentials, ranked by the learned PET-MAD, varied the grains' slide, the boundary's number of atoms and its repeat, at the crystal's composition. r²SCAN relaxed the lowest candidates, and this is the lowest of those that ended soundly, or the simplest that ties with it."}, "doubts": ["Some of these results are doubtful; see the notes after them."], "in_the_perfect_crystal": [{"defect": "Si on a site", "searched": {"PET-MAD": {"starts": 5, "forms": 1}, "r²SCAN": {"forms": 1}}, "forms": [{"form": "A", "Si": {"neighbours_A": {"Ta": [2.84, 2.84, 2.84, 2.84, 2.84, 2.84, 2.84, 2.84, 3.3, 3.3, 3.3, 3.3, 3.3, 3.3]}, "next_atom_beyond_those_A": 4.66, "Voronoi_volume_A3": 17.7, "from_the_nearest_Ta_site_A": 0.0, "Bader_charge_e": -1.13}, "over_the_lowest_form_eV": {"r²SCAN": 0.0}}], "lowest_form_over_the_lowest_state_of_Si_here_eV": {"r²SCAN": 0.0, "PBEsol": 0.0, "RPBE": 0.0}}, {"defect": "Si in place of Ta, with one Ta vacancy", "searched": {"PET-MAD": {"starts": 25, "forms": 5, "paths": 9}, "r²SCAN": {"forms": 2, "paths": 2}}, "forms": [{"form": "A", "Si": {"neighbours_A": {"Ta": [2.78, 2.78, 2.78, 2.78, 2.85, 2.85, 2.85, 2.85, 3.12, 3.26, 3.26, 3.26, 3.26]}, "next_atom_beyond_those_A": 4.56, "Voronoi_volume_A3": 17.3, "from_the_nearest_Ta_site_A": 0.14, "Bader_charge_e": -1.24}, "emptiest_Ta_site_before_it_was_emptied": {"neighbours_A": {"Ta": [2.86, 2.86, 2.86, 2.86, 2.86, 2.86, 2.86, 2.86, 3.3, 3.3, 3.3, 3.3, 3.3, 3.3]}, "next_atom_beyond_those_A": 4.67, "Voronoi_volume_A3": 18.0}, "nearest_atom_to_that_site_now_A": 2.66, "Si_to_that_A": 3.44, "over_the_lowest_form_eV": {"r²SCAN": 0.0}}, {"form": "B", "Si": {"neighbours_A": {"Ta": [2.82, 2.82, 2.82, 2.84, 2.84, 2.85, 2.89, 3.15, 3.15, 3.15, 3.33, 3.33, 3.33]}, "next_atom_beyond_those_A": 4.54, "Voronoi_volume_A3": 18.8, "from_the_nearest_Ta_site_A": 0.05, "Bader_charge_e": -1.1}, "emptiest_Ta_site_before_it_was_emptied": {"neighbours_A": {"Ta": [2.86, 2.86, 2.86, 2.86, 2.86, 2.86, 2.86, 2.86, 3.3, 3.3, 3.3, 3.3, 3.3, 3.3]}, "next_atom_beyond_those_A": 4.67, "Voronoi_volume_A3": 18.0}, "nearest_atom_to_that_site_now_A": 2.65, "Si_to_that_A": 2.82, "over_the_lowest_form_eV": {"r²SCAN": 0.31}}], "lowest_form_over_the_lowest_state_of_Si_here_eV": {"r²SCAN": 2.53, "PBEsol": 2.57, "RPBE": 2.34}, "main_hops": [{"hop": 1, "between_forms": ["B", "B"], "atoms_that_move_A": [["Si", 2.77]], "Si_at_the_top": {"neighbours_A": {"Ta": [2.72, 2.72, 2.72, 2.72, 2.72, 2.72]}, "next_atom_beyond_those_A": 3.46, "Voronoi_volume_A3": 20.4, "Bader_charge_e": -0.94}, "top_over_its_two_ends_eV": {"r²SCAN": [0.52, 0.52]}, "top_over_the_lowest_form_eV": {"r²SCAN": 0.83}}, {"hop": 2, "between_forms": ["A", "B"], "atoms_that_move_A": [["Ta", 2.45]], "Ta_at_the_top": {"neighbours_A": {"Ta": [2.73, 2.73, 2.8, 2.8, 2.87, 3.29, 3.44, 3.44, 3.46, 3.46, 3.49], "Si": [2.78]}, "next_atom_beyond_those_A": 4.11, "Voronoi_volume_A3": 21.0, "Bader_charge_e": 0.1}, "top_over_its_two_ends_eV": {"r²SCAN": [0.92, 0.61]}, "top_over_the_lowest_form_eV": {"r²SCAN": 0.92}}], "lowest_route_in_any_direction": {"hops_in_a_repeat": 5, "repeat_A": 2.86, "highest_hop": 2, "migration_barrier_eV": {"r²SCAN": 0.92, "PBEsol": 0.83, "RPBE": 0.82}}}, {"defect": "Si as an interstitial, or on a site beside an interstitial Ta atom", "searched": {"PET-MAD": {"starts": 67, "forms": 7, "paths": 379}, "r²SCAN": {"forms": 2, "paths": 8, "further_tops_looked_at": 19}}, "forms": [{"form": "A", "Si": {"neighbours_A": {"Ta": [2.31, 2.31, 2.46, 2.46, 2.47, 2.47]}, "next_atom_beyond_those_A": 3.69, "Voronoi_volume_A3": 14.0, "from_the_nearest_Ta_site_A": 1.65, "Bader_charge_e": -1.27}, "over_the_lowest_form_eV": {"r²SCAN": 0.0}}, {"form": "B", "Si": {"neighbours_A": {"Ta": [2.3, 2.3, 2.73, 2.73, 2.73, 2.74, 2.74, 2.75]}, "next_atom_beyond_those_A": 3.67, "Voronoi_volume_A3": 15.0, "from_the_nearest_Ta_site_A": 1.4, "Bader_charge_e": -1.0}, "host_atoms_well_off_their_sites": 1, "over_the_lowest_form_eV": {"r²SCAN": 0.13}}], "lowest_form_over_the_lowest_state_of_Si_here_eV": {"r²SCAN": 2.8, "PBEsol": 3.06, "RPBE": 2.65}, "main_hops": [{"hop": 1, "between_forms": ["A", "B"], "atoms_that_move_A": [["Si", 1.43]], "Si_at_the_top": {"neighbours_A": {"Ta": [2.3, 2.37, 2.45, 2.52, 2.52, 2.77]}, "next_atom_beyond_those_A": 3.13, "Voronoi_volume_A3": 14.7, "Bader_charge_e": -1.09}, "top_over_its_two_ends_eV": {"r²SCAN": [0.49, 0.35]}, "top_over_the_lowest_form_eV": {"r²SCAN": 0.49}}], "lowest_route_in_any_direction": {"hops_in_a_repeat": 4, "repeat_A": 3.31, "highest_hop": 1, "migration_barrier_eV": {"r²SCAN": 0.49, "PBEsol": 0.44, "RPBE": 0.49}}}], "at_the_boundary": [{"defect": "Si on a site", "searched": {"PET-MAD": {"starts": 27, "forms": 11}, "r²SCAN": {"forms": 1}}, "forms": [{"form": "A", "Si": {"height_A": 2.95, "neighbours_A": {"Ta": [2.54, 2.57, 2.67, 2.67, 2.67, 2.92, 2.93, 2.93, 2.99, 2.99, 3.0]}, "next_atom_beyond_those_A": 4.19, "Voronoi_volume_A3": 15.6, "from_the_nearest_Ta_site_A": 0.35}, "over_the_lowest_form_eV": {"r²SCAN": 0.0}}], "lowest_form_over_the_lowest_state_of_Si_here_eV": {"r²SCAN": 0.0, "PBEsol": 0.0, "RPBE": 0.0}}, {"defect": "Si in place of Ta, with one Ta vacancy", "searched": {"PET-MAD": {"starts": 190, "forms": 172, "paths": 174}, "r²SCAN": {"forms": 5, "paths": 2, "further_tops_looked_at": 4}}, "forms": [{"form": "A", "Si": {"height_A": 2.83, "neighbours_A": {"Ta": [2.47, 2.48, 2.71, 2.74, 2.74, 2.91, 2.91, 2.95, 2.98, 2.98, 2.98]}, "next_atom_beyond_those_A": 4.06, "Voronoi_volume_A3": 15.5, "from_the_nearest_Ta_site_A": 0.42}, "emptiest_Ta_site_before_it_was_emptied": {"height_A": 2.46, "neighbours_A": {"Ta": [2.7, 2.77, 2.79, 2.79, 2.79, 2.83, 2.98, 2.98, 3.15, 3.31, 3.31, 3.53, 3.53]}, "next_atom_beyond_those_A": 4.46, "Voronoi_volume_A3": 17.9}, "nearest_atom_to_that_site_now_A": 1.64, "Si_to_that_A": 4.65, "host_atoms_well_off_their_sites": 7, "over_the_lowest_form_eV": {"r²SCAN": 0.0}}, {"form": "B", "Si": {"height_A": 0.0, "neighbours_A": {"Ta": [2.5, 2.5, 2.72, 2.74, 2.74, 2.92, 2.93, 2.93, 2.93, 2.96, 2.96]}, "next_atom_beyond_those_A": 4.09, "Voronoi_volume_A3": 15.6, "from_the_nearest_Ta_site_A": 0.09}, "emptiest_Ta_site_before_it_was_emptied": {"height_A": 0.0, "neighbours_A": {"Ta": [2.7, 2.7, 2.85, 2.85, 2.85, 2.85, 2.95, 2.95, 3.16, 3.16, 3.27, 3.27]}, "next_atom_beyond_those_A": 3.96, "Voronoi_volume_A3": 18.1}, "nearest_atom_to_that_site_now_A": 1.59, "Si_to_that_A": 4.71, "host_atoms_well_off_their_sites": 1, "over_the_lowest_form_eV": {"r²SCAN": 0.74}}, {"form": "C", "Si": {"height_A": 0.0, "neighbours_A": {"Ta": [2.49, 2.5, 2.72, 2.74, 2.74, 2.92, 2.92, 2.92, 2.93, 2.96, 2.97]}, "next_atom_beyond_those_A": 4.09, "Voronoi_volume_A3": 15.6, "from_the_nearest_Ta_site_A": 1.04}, "emptiest_Ta_site_before_it_was_emptied": {"height_A": 0.0, "neighbours_A": {"Ta": [2.6, 2.6, 2.89, 2.89, 2.89, 2.99, 2.99, 2.99, 2.99, 2.99, 2.99]}, "next_atom_beyond_those_A": 4.25, "Voronoi_volume_A3": 17.3}, "nearest_atom_to_that_site_now_A": 2.04, "Si_to_that_A": 4.6, "host_atoms_well_off_their_sites": 2, "over_the_lowest_form_eV": {"r²SCAN": 0.77}}], "lowest_form_over_the_lowest_state_of_Si_here_eV": {"r²SCAN": 0.85, "PBEsol": 0.72, "RPBE": 0.75}, "main_hops": [{"hop": 1, "between_forms": ["one that isn't listed", "one that isn't listed"], "atoms_that_move_A": [["Si", 4.52]], "Si_at_the_top": {"height_A": 0.0, "neighbours_A": {"Ta": [2.72, 2.72, 2.72, 2.72, 2.72, 2.75, 2.75]}, "next_atom_beyond_those_A": 3.22, "Voronoi_volume_A3": 19.0}, "top_over_the_lowest_form_eV": {"r²SCAN": 2.68}}, {"hop": 2, "between_forms": ["B", "C"], "atoms_that_move_A": [["Si", 4.53]], "Si_at_the_top": {"height_A": 0.01, "neighbours_A": {"Ta": [2.71, 2.72, 2.72, 2.72, 2.73, 2.74, 2.75]}, "next_atom_beyond_those_A": 3.22, "Voronoi_volume_A3": 19.0}, "top_over_its_two_ends_eV": {"r²SCAN": [1.95, 1.92]}, "top_over_the_lowest_form_eV": {"r²SCAN": 2.69}}], "lowest_route_along_[1-10]": {"hops_in_a_repeat": 9, "repeat_A": {"[1-10]": 4.67, "[11-2]": 8.1}, "highest_hop": 2, "migration_barrier_eV": {"r²SCAN": 2.69, "PBEsol": 2.5, "RPBE": 2.46}}, "lowest_route_along_[11-2]": {"hops_in_a_repeat": 9, "repeat_A": {"[1-10]": 4.67, "[11-2]": 8.1}, "highest_hop": 2, "migration_barrier_eV": {"r²SCAN": 2.69, "PBEsol": 2.5, "RPBE": 2.46}}}, {"defect": "Si as an interstitial, or on a site beside an interstitial Ta atom", "searched": {"PET-MAD": {"starts": 173, "forms": 69, "paths": 1432}, "r²SCAN": {"forms": 28, "paths": 5, "further_tops_looked_at": 34}}, "forms": [{"form": "A", "Si": {"height_A": 2.8, "neighbours_A": {"Ta": [2.5, 2.5, 2.66, 2.66, 2.66, 2.98, 2.98, 2.98, 2.99, 3.0, 3.01]}, "next_atom_beyond_those_A": 4.23, "Voronoi_volume_A3": 15.6, "from_the_nearest_Ta_site_A": 0.37}, "Ta_atom_farthest_off_a_site": {"height_A": 0.47, "neighbours_A": {"Ta": [2.81, 2.83, 2.83, 2.86, 2.87, 2.87, 2.88, 3.12, 3.28, 3.29, 3.31, 3.31, 3.32, 3.35]}, "next_atom_beyond_those_A": 4.24, "Voronoi_volume_A3": 18.4, "from_the_nearest_Ta_site_A": 1.75}, "Si_to_that_A": 4.24, "host_atoms_well_off_their_sites": 4, "over_the_lowest_form_eV": {"r²SCAN": 0.0}}, {"form": "B", "Si": {"height_A": 0.01, "neighbours_A": {"Ta": [2.5, 2.51, 2.65, 2.65, 2.65, 2.98, 2.99, 2.99, 3.0, 3.01, 3.03]}, "next_atom_beyond_those_A": 4.24, "Voronoi_volume_A3": 15.6, "from_the_nearest_Ta_site_A": 1.01}, "Ta_atom_farthest_off_a_site": {"height_A": 0.26, "neighbours_A": {"Si": [2.65], "Ta": [2.73, 2.74, 2.89, 2.89, 3.0, 3.07, 3.1, 3.13, 3.25]}, "next_atom_beyond_those_A": 3.47, "Voronoi_volume_A3": 18.9, "from_the_nearest_Ta_site_A": 1.65}, "Si_to_that_A": 2.65, "host_atoms_well_off_their_sites": 3, "over_the_lowest_form_eV": {"r²SCAN": 0.03}}, {"form": "C", "Si": {"height_A": 2.82, "neighbours_A": {"Ta": [2.51, 2.51, 2.66, 2.66, 2.66, 2.97, 2.99, 3.0, 3.0, 3.0, 3.01]}, "next_atom_beyond_those_A": 4.24, "Voronoi_volume_A3": 15.6, "from_the_nearest_Ta_site_A": 0.38}, "Ta_atom_farthest_off_a_site": {"height_A": 0.48, "neighbours_A": {"Ta": [2.81, 2.82, 2.83, 2.85, 2.86, 2.87, 2.88, 3.03, 3.29, 3.3, 3.3, 3.32, 3.34, 3.34]}, "next_atom_beyond_those_A": 4.25, "Voronoi_volume_A3": 18.2, "from_the_nearest_Ta_site_A": 1.72}, "Si_to_that_A": 4.25, "host_atoms_well_off_their_sites": 4, "over_the_lowest_form_eV": {"r²SCAN": 0.04}}, {"form": "D", "Si": {"height_A": 0.04, "neighbours_A": {"Ta": [2.5, 2.5, 2.64, 2.64, 2.64, 2.99, 2.99, 2.99, 3.0, 3.01, 3.02]}, "next_atom_beyond_those_A": 4.25, "Voronoi_volume_A3": 15.5, "from_the_nearest_Ta_site_A": 0.99}, "Ta_atom_farthest_off_a_site": {"height_A": 0.28, "neighbours_A": {"Si": [2.64], "Ta": [2.73, 2.73, 2.88, 2.88, 2.98, 3.05, 3.12, 3.13, 3.27]}, "next_atom_beyond_those_A": 3.47, "Voronoi_volume_A3": 18.9, "from_the_nearest_Ta_site_A": 1.67}, "Si_to_that_A": 2.64, "host_atoms_well_off_their_sites": 3, "over_the_lowest_form_eV": {"r²SCAN": 0.05}}, {"form": "E", "Si": {"height_A": 1.43, "neighbours_A": {"Ta": [2.38, 2.39, 2.64, 2.64, 2.71, 2.81, 2.82, 2.9, 2.91]}, "next_atom_beyond_those_A": 3.65, "Voronoi_volume_A3": 15.3, "from_the_nearest_Ta_site_A": 1.45}, "Ta_atom_farthest_off_a_site": {"height_A": 0.02, "neighbours_A": {"Ta": [2.74, 2.74, 2.85, 2.85, 2.91, 2.92, 2.94, 2.99, 3.23, 3.24, 3.26, 3.38]}, "next_atom_beyond_those_A": 3.65, "Voronoi_volume_A3": 18.8, "from_the_nearest_Ta_site_A": 1.66}, "Si_to_that_A": 3.65, "host_atoms_well_off_their_sites": 6, "over_the_lowest_form_eV": {"r²SCAN": 0.82}}], "lowest_form_over_the_lowest_state_of_Si_here_eV": {"r²SCAN": 0.83, "PBEsol": 0.75, "RPBE": 0.88}, "main_hops": [{"hop": 1, "between_forms": ["one that isn't listed", "B"], "atoms_that_move_A": [["Si", 2.81], ["Ta", 2.48], ["Ta", 1.87], ["Ta", 1.37], ["Ta", 0.87]], "Si_at_the_top": {"height_A": 1.06, "neighbours_A": {"Ta": [2.36, 2.42, 2.46, 2.53, 2.6, 2.61]}, "next_atom_beyond_those_A": 3.32, "Voronoi_volume_A3": 15.9}, "top_over_the_lowest_form_eV": {"r²SCAN": 1.92}}, {"hop": 2, "between_forms": ["E", "B"], "atoms_that_move_A": [["Si", 3.12], ["Ta", 1.69], ["Ta", 1.2], ["Ta", 1.06], ["Ta", 0.94]], "Si_at_the_top": {"height_A": 1.06, "neighbours_A": {"Ta": [2.36, 2.43, 2.47, 2.53, 2.59, 2.61]}, "next_atom_beyond_those_A": 3.35, "Voronoi_volume_A3": 15.9}, "top_over_its_two_ends_eV": {"r²SCAN": [1.13, 1.91]}, "top_over_the_lowest_form_eV": {"r²SCAN": 1.95}}], "lowest_route_along_[1-10]": {"hops_in_a_repeat": 12, "repeat_A": {"[1-10]": 4.67, "[11-2]": 8.09}, "highest_hop": 2, "migration_barrier_eV": {"r²SCAN": 1.95, "PBEsol": 1.97, "RPBE": 1.65}}, "lowest_route_along_[11-2]": {"hops_in_a_repeat": 12, "repeat_A": {"[1-10]": 4.67, "[11-2]": 8.09}, "highest_hop": 2, "migration_barrier_eV": {"r²SCAN": 1.95, "PBEsol": 1.97, "RPBE": 1.65}}}], "result": {"in the perfect crystal": {"carried_in_r²SCAN_by": "Si as an interstitial, or on a site beside an interstitial Ta atom", "activation_energy_eV": {"r²SCAN": 3.29, "PBEsol": 3.4, "RPBE": 3.13}}, "along [1-10]": {"carried_in_r²SCAN_by": "Si as an interstitial, or on a site beside an interstitial Ta atom", "activation_energy_eV": {"r²SCAN": 2.78, "PBEsol": 2.72, "RPBE": 2.53}}, "along [11-2]": {"carried_in_r²SCAN_by": "Si as an interstitial, or on a site beside an interstitial Ta atom", "activation_energy_eV": {"r²SCAN": 2.78, "PBEsol": 2.72, "RPBE": 2.53}}, "segregation_energy_eV_negative_if_bound": {"r²SCAN": -1.7, "PBEsol": -1.63, "RPBE": -1.62}, "easiest_top_over_the_lowest_state_in_the_perfect_crystal_eV": {"r²SCAN": 1.08, "PBEsol": 1.08, "RPBE": 0.91}, "easiest_direction_less_the_perfect_crystal_eV": {"r²SCAN": -0.51, "PBEsol": -0.68, "RPBE": -0.61}, "agreement": "The methods agree on the sign. In r²SCAN, PBEsol and RPBE the activation energy is lower along the boundary. They span 0.17 eV, or 25% of the largest.", "with_the_segregation_energy_counted": {"about": "That difference plus the segregation energy is the change in the activation energy of the flux of Si, while it's dilute and in equilibrium with the perfect crystal. A strongly bound one soon fills its sites, and then gains less.", "easiest_direction_less_the_perfect_crystal_eV": {"r²SCAN": -2.21, "PBEsol": -2.32, "RPBE": -2.22}, "agreement": "The methods agree on the sign. In r²SCAN, PBEsol and RPBE that flux has a lower activation energy along the boundary. They span 0.11 eV, or 5% of the largest."}, "log10_rates": {"about": "The common logarithm of (kT/h) exp(−E/kT), per second, with that activation energy as E. The prefactor is assumed, and entropies and correlation are left out, so it may be off by a few powers of ten.", "at_100_C": {"easiest direction": {"r²SCAN": -24.7, "PBEsol": -23.8, "RPBE": -21.3, "spread": 3.4}, "perfect crystal": {"r²SCAN": -31.5, "PBEsol": -33.0, "RPBE": -29.4, "spread": 3.6}}, "at_400_C": {"easiest direction": {"r²SCAN": -7.7, "PBEsol": -7.2, "RPBE": -5.8, "spread": 1.9}, "perfect crystal": {"r²SCAN": -11.5, "PBEsol": -12.3, "RPBE": -10.3, "spread": 2.0}}}}, "structures": {"of": "Si as an interstitial, or on a site beside an interstitial Ta atom, at the boundary, relaxed in r²SCAN", "cell_A": [[9.3474, 0.0, 0.0], [4.6737, 8.0951, 0.0], [0.0, 0.0, 28.5503]], "boundary_at_z_A": 14.28, "symbols": "Ta Ta Ta Ta Ta Ta Ta Ta Ta Ta Ta Ta Ta Ta Ta Ta Ta Ta Ta Ta Ta Ta Ta Ta Ta Ta Ta Ta Ta Ta Ta Ta Ta Ta Ta Ta Ta Ta Ta Ta Ta Ta Ta Ta Ta Ta Ta Ta Ta Ta Ta Ta Ta Ta Ta Ta Ta Ta Ta Ta Ta Ta Ta Ta Ta Ta Ta Ta Ta Ta Ta Ta Ta Ta Ta Ta Ta Ta Ta Ta Ta Ta Ta Ta Ta Ta Ta Ta Ta Ta Ta Ta Ta Ta Ta Ta Ta Ta Ta Ta Ta Ta Ta Ta Ta Ta Ta Ta Ta Ta Ta Ta Ta Ta Ta Ta Ta Ta Si", "lowest_form_A": [[4.67, 2.7, 0.0], [2.17, 1.25, 0.0], [10.82, 6.25, 0.0], [4.67, 5.59, 0.0], [7.18, 1.25, 0.0], [7.87, 6.25, 0.0], [9.35, 3.69, 0.0], [0.0, 0.0, 1.42], [2.42, 4.0, 1.48], [4.67, 0.1, 1.48], [6.92, 4.0, 1.48], [2.42, 4.0, 27.08], [6.92, 4.0, 27.08], [4.67, 0.1, 27.08], [0.0, 0.0, 27.13], [6.9, 6.81, 2.45], [11.8, 6.81, 2.45], [9.35, 2.57, 2.45], [4.68, 2.7, 2.58], [9.35, 5.4, 2.69], [4.68, 5.36, 3.31], [6.99, 1.36, 3.31], [2.37, 1.36, 3.31], [0.0, -0.0, 4.29], [9.35, 8.05, 4.28], [11.65, 4.07, 4.29], [7.05, 4.07, 4.29], [9.35, 2.68, 5.23], [11.7, 6.75, 5.23], [7.0, 6.75, 5.23], [4.68, 2.7, 5.31], [9.35, 5.39, 6.06], [7.03, 1.34, 6.18], [2.33, 1.34, 6.17], [4.68, 5.4, 6.17], [2.33, 4.05, 7.12], [0.01, -0.0, 7.18], [7.02, 4.05, 7.12], [4.68, -0.01, 7.12], [7.03, 6.73, 8.08], [11.68, 6.73, 8.08], [9.35, 2.7, 8.09], [4.68, 2.69, 8.1], [9.35, 5.39, 9.0], [7.02, 1.34, 9.02], [2.34, 1.33, 9.02], [4.68, 5.39, 9.01], [2.33, 4.04, 9.98], [7.03, 4.04, 9.98], [4.68, -0.02, 9.98], [0.01, -0.0, 10.01], [11.68, 6.73, 10.95], [9.35, 2.69, 10.97], [7.03, 6.73, 10.95], [4.68, 2.68, 10.93], [9.35, 5.38, 11.89], [2.35, 1.33, 11.87], [4.68, 5.38, 11.82], [7.01, 1.33, 11.87], [11.69, 4.04, 12.84], [7.01, 4.04, 12.84], [9.35, 8.07, 12.84], [0.0, -0.02, 12.83], [9.35, 5.37, 14.75], [11.67, 6.72, 13.82], [4.68, 2.68, 13.81], [9.35, 2.7, 13.83], [7.03, 6.72, 13.82], [7.02, 1.34, 14.66], [4.68, 5.38, 14.57], [0.0, -0.06, 15.7], [11.73, 4.05, 15.72], [9.35, 8.08, 15.73], [6.97, 4.05, 15.72], [7.01, 1.32, 17.25], [2.34, 1.31, 17.26], [2.34, 1.34, 14.67], [9.35, 5.41, 17.42], [4.68, 2.73, 16.93], [9.35, 2.7, 16.84], [6.99, 6.69, 16.82], [11.72, 6.69, 16.83], [0.0, -0.06, 18.48], [4.68, -0.01, 18.59], [6.97, 4.08, 18.52], [2.39, 4.08, 18.52], [4.68, 5.4, 19.58], [2.34, 1.38, 19.75], [7.01, 1.38, 19.74], [9.35, 5.39, 19.93], [4.68, 2.74, 20.4], [6.98, 6.75, 20.4], [11.72, 6.75, 20.4], [9.35, 2.7, 20.41], [2.34, 4.06, 21.4], [0.0, 0.0, 21.34], [7.01, 4.06, 21.4], [4.68, 0.0, 21.43], [7.02, 1.35, 22.42], [2.33, 1.35, 22.42], [4.68, 5.42, 22.38], [9.35, 5.4, 22.62], [4.68, 2.72, 23.23], [6.98, 6.76, 23.31], [11.72, 6.76, 23.31], [9.35, 2.68, 23.32], [11.66, 4.07, 24.26], [7.04, 4.07, 24.26], [9.35, 8.07, 24.26], [0.0, -0.0, 24.26], [2.36, 1.37, 25.25], [4.68, 5.37, 25.24], [6.99, 1.37, 25.25], [9.35, 5.4, 25.87], [4.68, 2.7, 25.96], [11.79, 6.81, 26.1], [9.35, 2.57, 26.1], [6.9, 6.81, 26.1], [4.68, 5.39, 17.07]], "top_of_the_easiest_route_A": [[4.67, 2.7, 0.0], [2.17, 1.25, 0.0], [10.82, 6.25, 0.0], [4.67, 5.59, 0.0], [7.18, 1.25, 0.0], [7.87, 6.25, 0.0], [9.35, 3.69, 0.0], [0.0, 0.0, 1.42], [2.42, 4.0, 1.48], [4.67, 0.1, 1.48], [6.92, 4.0, 1.48], [2.42, 4.0, 27.08], [6.92, 4.0, 27.08], [4.67, 0.1, 27.08], [0.0, 0.0, 27.13], [6.89, 6.81, 2.45], [11.79, 6.82, 2.44], [9.34, 2.57, 2.43], [4.66, 2.7, 2.58], [9.34, 5.4, 2.69], [4.66, 5.38, 3.3], [6.97, 1.38, 3.3], [2.35, 1.37, 3.29], [-0.02, 0.01, 4.28], [9.32, 8.07, 4.28], [11.63, 4.08, 4.26], [7.02, 4.09, 4.28], [9.32, 2.7, 5.2], [11.67, 6.77, 5.2], [6.96, 6.77, 5.23], [4.64, 2.72, 5.29], [9.31, 5.42, 6.03], [6.98, 1.37, 6.14], [2.29, 1.36, 6.16], [4.65, 5.44, 6.17], [2.29, 4.08, 7.06], [-0.03, 0.02, 7.16], [6.98, 4.09, 7.12], [4.62, 0.03, 7.09], [6.96, 6.79, 8.16], [11.63, 6.76, 8.02], [9.31, 2.74, 8.04], [4.62, 2.74, 8.07], [9.31, 5.42, 8.91], [6.97, 1.4, 8.92], [2.26, 1.41, 9.0], [4.62, 5.43, 9.01], [2.26, 4.09, 9.94], [6.95, 4.14, 9.96], [4.56, 0.04, 9.88], [-0.03, 0.04, 9.98], [11.6, 6.83, 10.81], [9.24, 2.73, 10.91], [6.88, 6.81, 11.5], [4.61, 2.76, 10.92], [9.33, 5.42, 11.67], [2.18, 1.58, 11.82], [4.49, 5.38, 11.82], [6.93, 1.38, 11.65], [11.59, 4.14, 12.87], [6.96, 3.98, 12.76], [9.21, 8.33, 12.66], [-0.17, 0.06, 12.81], [8.46, 5.98, 14.18], [11.19, 6.8, 13.6], [4.53, 2.86, 14.36], [9.49, 2.82, 14.22], [5.66, 5.92, 14.29], [6.94, 1.44, 14.26], [4.86, 5.24, 16.97], [-0.01, 0.12, 15.82], [11.74, 3.89, 15.78], [9.43, 8.19, 15.69], [7.14, 3.94, 15.75], [7.06, 1.32, 16.88], [2.4, 1.41, 16.8], [2.28, 0.43, 14.28], [9.58, 5.35, 16.64], [4.77, 2.6, 17.65], [9.4, 2.68, 17.61], [7.17, 6.74, 17.0], [11.78, 6.74, 17.73], [0.1, -0.05, 18.61], [4.71, -0.07, 18.58], [7.11, 4.06, 18.6], [2.4, 4.0, 18.63], [4.72, 5.34, 19.66], [2.38, 1.32, 19.56], [7.06, 1.32, 19.61], [9.43, 5.36, 19.53], [4.72, 2.65, 20.51], [7.1, 6.71, 20.41], [11.7, 6.7, 20.53], [9.39, 2.69, 20.49], [2.36, 4.02, 21.49], [0.05, -0.02, 21.4], [7.07, 4.04, 21.44], [4.7, -0.04, 21.45], [7.05, 1.32, 22.4], [2.36, 1.3, 22.4], [4.72, 5.39, 22.42], [9.37, 5.38, 22.49], [4.7, 2.67, 23.27], [7.03, 6.74, 23.32], [11.72, 6.73, 23.34], [9.38, 2.67, 23.33], [11.67, 4.05, 24.3], [7.08, 4.06, 24.27], [9.37, 8.04, 24.28], [0.03, -0.01, 24.27], [2.38, 1.35, 25.26], [4.69, 5.36, 25.25], [7.0, 1.35, 25.25], [9.35, 5.39, 25.86], [4.69, 2.69, 25.98], [11.81, 6.8, 26.11], [9.36, 2.56, 26.11], [6.9, 6.8, 26.11], [3.31, 6.14, 15.34]]}, "notes_on_the_results": {"doubts": ["For Si as an interstitial, or on a site beside an interstitial Ta atom, at the boundary: the host can rebuild around it into a structure that is 5.21 eV lower in r²SCAN, at the relaxations' settings. That was set aside, so its forms here are only metastable, and a route through rebuilt ones might have a lower top.", "For Si as an interstitial, or on a site beside an interstitial Ta atom, at the boundary: its highest hop along [1-10] moves 5 atoms at once, by 8.0 Å in all, in a cell only 9.3 Å wide, so its barrier may depend on that width.", "For Si as an interstitial, or on a site beside an interstitial Ta atom, at the boundary: its highest hop along [11-2] moves 5 atoms at once, by 8.0 Å in all, in a cell only 9.3 Å wide, so its barrier may depend on that width."]}, "run_times": ["search for forms and paths on the learned potential PET-MAD, 48 runs (117 to 129 atoms): 2 to 1,927 s each on 8 vCPUs (AMD EPYC, Intel Xeon).", "search for forms and paths on the learned potential PET-MAD, 3 runs (117 to 119 atoms): 430 to 3,616 s each on 16 vCPUs (AMD EPYC, Intel Xeon).", "force constants on the learned potential PET-MAD, from which DFT's optimiser starts, 24 runs (117 to 119 atoms): 28 to 248 s each on 8 vCPUs (AMD EPYC, AMD EPYC 9755, Intel Xeon).", "r²SCAN relaxations of forms, paths and saddles in the DFT code, 30 runs (117 to 119 atoms): 15 to 342 s each on one H100.", "r²SCAN single point, with a search for lower electronic states, in the DFT code, 21 runs (117 to 129 atoms): 43 to 70 s each on one H100.", "PBEsol stresses of the perfect crystal, for its lattice, in the DFT code (1 atoms): 38 s on 16 vCPUs (Intel Xeon).", "PBEsol single point, with a search for lower electronic states, in the DFT code, 15 runs (117 to 129 atoms): 15 to 34 s each on one H100.", "RPBE stresses of the perfect crystal, for its lattice, in the DFT code (1 atoms): 9 s on 16 vCPUs (Intel Xeon).", "RPBE single point, with a search for lower electronic states, in the DFT code, 15 runs (117 to 129 atoms): 16 to 33 s each on one H100.", "r²SCAN single point, with a search for lower electronic states, in the DFT code, 2 runs (118 to 128 atoms): 503 to 1,124 s each on 16 vCPUs (AMD EPYC 9R45, Intel Xeon).", "r²SCAN relaxations of forms, paths and saddles in the DFT code, 26 runs (127 to 129 atoms): 323 to 9,188 s each on 8 vCPUs (AMD EPYC 9755)."]}